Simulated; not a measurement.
{"material": "amorphous Al₁O₁.₀₉N₀.₂₇ on monolayer WS₂", "family": "amorphous insulators on monolayer channels", "design": {"channel": "WS2", "host": "Al", "guest": null, "share": 0.4, "nitrogen": 0.2}, "what": "band alignment of amorphous Al₁O₁.₀₉N₀.₂₇ and monolayer WS₂, as the mean of 12 stacks", "method": "A stack is periodic, with one perfect trigonal prismatic sheet of 12 formula units between the two faces of a film of the insulator. The film was melted and quenched alone by the learned potential PET-MAD, with every mass set to 25 u, and four hydrogens on each face, which extra anions balance (two H₂O in an oxide). Restraints kept it within 21 Å, the anions apart, and each hydrogen on an anion near its face. That potential, with D3's dispersion, laid the sheet on the film and set the stack's height. Then r²SCAN+rVV10 relaxed its atoms for up to about eight steps at Γ, and r²SCAN at one other k-point lined up the sheet and the film's middle by the potentials at their atoms. The insulator's edges are medians over 6 cells of the glass alone, which PET-MAD quenched and r²SCAN relaxed. They are from PBE0 with 1/ε∞ of exact exchange, in one snapshot of PET-MAD's zero-point and 300 K vibrations. The sheet is cut from the 2H crystal, as r²SCAN+rVV10 relaxes that. Its edges are the free sheet's in HSE06, each moved as spin–orbit coupling moves r²SCAN's. The code is our DFT code, but for the crystal, the spin–orbit shifts and the glass's ε∞, which are VASP's. VASP is version 6.6.1, in our patched build r9 for the channel, and our patched build r10 for the permittivity. Stacks and cells of the glass are tested by their structures, with limits of our own, and those that fail are left out of the means. A stack fails if its film flew apart in the melt, if its film is polarised, if it holds a molecule of N₂, or if it partly crystallised. A cell of the glass fails for either of the last two reasons, and also counts as partly crystallised if neighbouring cations' bond-order vectors q₆ overlap by over 0.5 on average. One with a bond between two anions is also run in r²SCAN on 2×2×2 k-points, and fails unless it has a gap of at least 0.5 eV there. Any that fail several tests are counted under only one. The method's own check against measurements was made without these tests. A film counts as polarised if its ions' formal charges, such as −2 for O, add up to a dipole of over 15 e Å, or if its potential varies by over 1 eV with depth. That potential is r²SCAN's at the atoms, less the bulk glass's, averaged over each of six layers 3 Å deep, and without the part that the two surfaces share in the median of this design's films. PET-MAD gives forces in two ways, as the gradient of its energy and by a quicker direct prediction, which needn't agree with it. The glass alone was quenched with the gradient. The stacks, and the glasses in the method's own check against measurements, were quenched with the direct forces. The optical permittivity is from r²SCAN in VASP.", "check_against_measurements": {"summary": "This method failed its check, against 20 barriers for holes by photoemission on MoS₂ and WS₂ of one or more layers. A change of insulator was 1.31 eV off (root mean square), where 0.5 was allowed and predicting no change gives 1.28. The values were 1.0 eV off, and the worst, one each of TiO₂ and ZnO, 2.5 eV. Three changes of channel on silica were 0.95 eV off, against 0.57. Six conduction edges by internal photoemission were from 0.4 eV too low to 1.4 eV too high. These figures are from before hydrogen was tethered to the anions in the melt. The channel's gap, which the barrier for electrons subtracts, is unchecked, as are the density, the permittivity and the bonds.", "properties": {}}, "caveats": ["A stack has a gap if r²SCAN gives it over 0.3 eV at its one k-point. The others are averaged in, and the mean is unsound if they are the majority.", "By our own rule, a cell is partly crystallised if its cations' strongest Bragg peak is over half a perfect crystal's. Glassy ones have 0.15 to 0.4 of it, and some lie between.", "The hybrid's gaps of these glasses can miss those of real films by about 2 eV either way. Silica's is 9.9 eV against a measured 8.9 (Afanas'ev and Stesmans, 2000).", "The quick quench leaves defects in some films, such as molecules of water, or silicon with under four anions."], "caution": "Some of these results are doubtful; see the notes after them.", "against_photoemission": "This very pair wasn't compared. In the check's Al₂O₃ on monolayer WS₂, the barrier for holes is 0.32 eV above one group's measured value. Nitrogen moves the valence edge, and this design may miss by another amount.", "percent_of_stacks_with_a_gap": 100.0, "channel_gap_ev": 2.09, "values": {"electron_barrier_ev": 1.628, "hole_barrier_ev": 2.159, "insulator_gap_ev": 5.876, "density_g_cm3": 2.942, "optical_permittivity": 2.98}, "standard_errors_of_sampling": {"electron_barrier_ev": 0.098, "hole_barrier_ev": 0.131, "insulator_gap_ev": 0.108, "density_g_cm3": 0.034, "optical_permittivity": 0.022}, "standard_deviation_between_stacks_ev": 0.33, "with_the_glass_edges_from": {"r2scan": {"electron_barrier_ev": 0.968, "hole_barrier_ev": 0.675}, "hse06": {"electron_barrier_ev": 1.161, "hole_barrier_ev": 1.389}, "dielectric_dependent_pbe0_at_rest": {"electron_barrier_ev": 1.769, "hole_barrier_ev": 2.262}}, "tests_of_the_structures": {"stacks": {"calculated": 16, "passed": 12, "polarised": 4}, "cells_of_the_glass": {"calculated": 6, "passed": 6}}, "estimate_for_four_sheets": {"how": "No such stack was calculated. Four free sheets' edges are placed by the potentials at their outermost sheet's atoms, in the monolayer's line-up. They are from a 6×6 k-mesh, which can widen the gap by about 0.1 eV.", "electron_barrier_ev": 1.663, "hole_barrier_ev": 2.54, "channel_gap_ev": 1.674}, "definitions": "The barrier for holes is the channel's valence edge less the insulator's, and that for electrons is the insulator's conduction edge less the channel's. By our own rule, the glass's valence edge passes over one filled level for every 20 anions, which in oxides usually puts it 0.2 to 0.7 eV under the highest, and with nitrogen can put it further. Its conduction edge passes over up to as many empty levels that are spread over fewer than ten atoms.", "notes_on_the_results": {"caveats": ["The barriers rest on the dipoles of the film's faces, which the potential and the assumed amount of hydrogen set, and the standard errors leave that out. The potential feels no long-range field, and nothing keeps a film unpolarised. So a stack's barriers are for the film's middle, between faces whose own can differ by up to 1 eV in the stacks that count. An insulator that is grown on a sheet may meet it quite differently, and its screening of the sheet's gap isn't included."]}, "run_times": ["r²SCAN and HSE06 on the channel in our DFT code, 2 runs (3 to 12 atoms): 22 to 28 s each on 16 vCPUs (AMD EPYC, Intel Xeon).", "melt and quench of the film with PET-MAD, 16 runs (151 atoms): 1,506 to 2,755 s each on 4 vCPUs (AMD EPYC, Intel Xeon).", "relaxation of the sheet on the film with PET-MAD and D3, 16 runs (187 atoms): 468 to 978 s each on 4 vCPUs (AMD EPYC, Intel Xeon).", "r²SCAN+rVV10 relaxation of the stack in our DFT code, 16 runs (187 atoms): 49 to 110 s each on 16 vCPUs (AMD EPYC, Intel Xeon).", "melt, quench and vibrations of the glass with PET-MAD, on its energy's gradient, 6 runs (130 atoms): 3,386 to 4,934 s each on 4 vCPUs (Intel Xeon).", "r²SCAN relaxation of the glass in our DFT code, 6 runs (130 atoms): 61 to 313 s each on 16 vCPUs (AMD EPYC, Intel Xeon).", "levels of the glass in our DFT code, once with HSE06 and twice with dielectric-dependent PBE0, 6 runs (130 atoms): 132 to 241 s each on 16 vCPUs (AMD EPYC)."]}